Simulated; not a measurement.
{"formula": "La2CuSe", "space_group": "Cmcm", "property": "optical response and colour of a metal", "method": {"name": "r²SCAN+rVV10", "program": "dft", "known_error": "In our tests on 21 metals, its reflectance near 633 nm missed the measured one by 4 percentage points in the median, but by 19 to 28 in copper, TiN and AuAl₂, and in an earlier test by 38 in VN."}, "notes": ["The spectrum is that of independent particles, without local fields or spin–orbit coupling. The free electrons' damping isn't calculated, but taken as 0.1 eV. The transitions between bands are smeared by 0.1 eV, and their lifetimes, which would smooth peaks and dips, are left out.", "A reflectance is a flat surface's at normal incidence, and the colour is that of its mirror reflection in daylight. They and ε are means over polarisations. The film is free-standing and has that mean ε, and the sunlight is AM1.5G. The sphere is far smaller than the wavelength, and a value for a range is a mean over photon energy.", "r²SCAN+rVV10 puts the filled d bands of Cu too high, so any transitions from them begin too low, in a true metal by some tenths of an eV. r²SCAN+rVV10 misplaces the f levels of La, so the transitions from or to them are unreliable.", "The lowest plasmon is taken as the first energy at which ε₁ rises through zero with an ε₂ under 2, or under 5 if that zero is sharp. The strongest peak of energy loss can lie far higher. Over 8 eV ε₁ often grazes zero, so the plasmon can be many eV wide, and another zero could have counted. Its energy hasn't been tested against measurement."], "values": {"unscreened_plasma_energy_of_free_electrons_eV": 2.87, "least_unscreened_plasma_energy_over_polarisations_eV": 1.93, "polarisation_of_plasmon_and_onset": "along c", "lowest_plasmon_eV": 11.6, "interband_onset_eV": null, "reflectance_percent": {"450 nm": 32, "550 nm": 34, "633 nm": 46, "650 nm": 50}, "permittivity_at_633_nm": {"ε1": -1.9, "ε2": 5.6}, "interband_ε2": {"0.5 eV": 78, "0.75 eV": 44, "1 eV": 26, "1.25 eV": 17, "1.5 eV": 10, "2 eV": 5.5, "3 eV": 5.7, "5 eV": 7.1}, "plasmonic_quality_−ε1/ε2_at_633_nm": 0.34, "colour_CIELAB": {"L*": 66, "a*": 5, "b*": 6, "C*": 8}, "sunlight_absorbed_by_an_opaque_piece_percent": 46, "daylight_through_a_10_nm_film_percent": 54, "width_of_hyperbolic_range_eV": 0.0, "absorption_of_a_small_sphere_in_water_um2_per_um3": {"400 to 700 nm": 30, "700 to 1350 nm": 8.9}, "mean_interband_ε2_from_800_to_2500_nm": 31}, "structure": {"cell": {"a": 4.102, "b": 23.912, "c": 4.403}, "sites": [["La", "4c", 0, 0.0636, 0.25], ["La", "4c", 0, 0.3167, 0.25], ["Cu", "4c", 0, 0.4668, 0.25], ["Se", "4c", 0, 0.1906, 0.25]], "relaxed_in": "r²SCAN+rVV10", "starting_structure": "a calculated one from the Alexandria database"}, "ground_state": {"method": "r²SCAN+rVV10", "program": "dft", "energy_above_hull_meV_per_atom": 64, "magnetic_order": "none"}, "notes_on_the_results": {"notes": ["The free electrons' plasma energy is 2.87 eV (3.1 along a, 1.9 along b and 3.4 along c). The plasmon is given for light polarised along c, where the crystal conducts best. That polarisation's ε₁ first rises through zero at 2.20 eV, but with an ε₂ of 5.5 that is too damped to count as a plasmon. The lowest zero that is sharp, or has little loss, is the plasmon at 11.60 eV.", "Up to 8 eV, the mean ε₂ of the transitions between bands has a local peak of 7.1 at 5.0 eV. For light polarised along c, the ε₂ of the transitions between bands is already over 1 at 0.3 eV, the lowest energy that is looked at, so no onset is given. A clear window, in which it stays under 1 just above the plasmon, is looked for only where the plasmon lies under 5 eV.", "At 633 nm, by axis, ε is −3.8 + 4.9i along a, 0.88 + 7.7i along b and −2.8 + 4.2i along c. Depending on the polarisation, it reflects 53% along a, 36% along b and 48% along c, a contrast of 17 points.", "Between 0.5 and 5 eV, a small sphere of it in water absorbs with its most prominent peak at 1.96 eV, where its cross-section for each volume is 37 μm² per μm³ and ε is −2.8 + 4.2i for the polarisation that absorbs most. By 5 eV that cross-section has risen further, to 50. The sphere's plasmon needs ε₁ near −3.5 and a small ε₂.", "From 5.76 eV to 6.47 eV, ε₁ is negative for one polarisation and positive for another, and that is the widest of several such stretches. But to count as hyperbolic it has to be larger in size than ε₂ in both, and no such range is 0.05 eV wide. Within that stretch it comes nearest at 6.08 eV, where ε is −1.1 + 5.4i along a, 0.68 + 5.0i along b and −0.17 + 6.3i along c."]}, "run_times": {"this_property": ["r²SCAN+rVV10 single point with independent-particle optics (8 atoms, 384 k-points, 192-point k-mesh for the optics, 166 bands, k·p interpolation between the k-points): 2.5 min on 4 vCPUs (AMD EPYC)."]}}